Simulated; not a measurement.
{"formula": "HfNiGa", "space_group": "P-62m", "property": "electric field gradients and quadrupole couplings", "method": {"name": "r²SCAN", "program": "our DFT code", "known_error": "In our tests on 74 crystals, 83 quadrupole couplings of various elements lay typically 10% from the measured ones, and within 25% four times in five, though small ones can be far off."}, "notes": ["The gradients are for atoms at rest. Vzz is the tensor's principal value of largest size. A coupling is the size of eQVzz/h, for the isotope's tabulated quadrupole moment Q (Stone, IAEA, INDC(NDS)-0833, 2021). A site's number counts its element's sites in the structure's order.", "Spin–orbit coupling is left out, which can move the gradients at and beside Hf. In our tests it moved some heavy elements' by next to nothing, and Bi's in Bi₂Se₃ by over half."], "caution": "Some of these results are doubtful; see the notes after them.", "values": {"sites": {"Hf": {"Vzz_1e21_V_per_m2": 9.41, "asymmetry": 0.8, "isotope": "177Hf", "quadrupole_coupling_size_MHz": 767, "highest_NQR_line_MHz": 153}, "Ni1": {"Vzz_1e21_V_per_m2": 3.26, "asymmetry": 0.0, "isotope": "61Ni", "quadrupole_coupling_size_MHz": 12.8, "highest_NQR_line_MHz": 6.38}, "Ni2": {"Vzz_1e21_V_per_m2": 4.47, "asymmetry": 0.0, "isotope": "61Ni", "quadrupole_coupling_size_MHz": 17.5, "highest_NQR_line_MHz": 8.75}, "Ga": {"Vzz_1e21_V_per_m2": -2.84, "asymmetry": 0.98, "isotope": "69Ga", "quadrupole_coupling_size_MHz": 11.7, "highest_NQR_line_MHz": 6.73}}}, "structure": {"cell": {"a": 6.822, "c": 3.386}, "sites": [["Hf", "3f", 0.4018, 0, 0], ["Ni", "1a", 0, 0, 0], ["Ni", "2d", "1/3", "2/3", 0.5], ["Ga", "3g", 0.7396, 0, 0.5]], "relaxed_in": "r²SCAN", "starting_structure": "a calculated one from the Materials Project"}, "ground_state": {"method": "r²SCAN", "program": "our DFT code", "energy_above_hull_meV_per_atom": 0, "magnetic_order": "none"}, "notes_on_the_results": {"notes": ["By Löwdin's projections, Ga's p orbital along the axis of Vzz holds 0.95 electrons, and the two across it 0.85 each on average. These counts move charge from anions to cations, so they compare only between sites with like neighbours, and to about 0.03 electron. In our tests an imbalance of under 0.2 electron followed the gradient poorly.", "The gradient at Ni1 and Ni2 is less sure than the known error says. In our repeats of gradients over 0.3 × 10²¹ V/m² that passed our other checks, our DFT code's and VASP's sizes differed by over a quarter at 17 of 48 sites of Ni and 12 of 44 of Ir, against 4% of all others.", "At Hf, Ni1 and Ni2, a coarser mesh of k-points may change the gradient by up to a quarter, or by 0.04 × 10²¹ V/m² where it is small.", "Where the asymmetry is near 1, Vzz's sign and axis say little."]}, "run_times": {"this_property": ["Our DFT code, r²SCAN single point with electric field gradients (9 atoms, 3,456 k-points): 39 s on 16 vCPUs (AMD EPYC).", "Our DFT code, r²SCAN single point with electric field gradients (9 atoms, 1,900 k-points): 56 s on 4 vCPUs (AMD EPYC).", "Our DFT code, r²SCAN single point (9 atoms, 960 k-points): 47 s on 4 vCPUs (AMD EPYC).", "Together these used 17 vCPU-minutes."]}}